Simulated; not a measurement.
{"formula": "Yb4Mg4Fe3H22", "space_group": "P-43m", "property": "Seebeck coefficient against doping and temperature", "of": {"carriers": "electrons"}, "method": {"name": "Boltzmann equation at a constant relaxation time, on r²SCAN's bands with spin–orbit coupling", "program": "The DFT code and BoltzTraP2 26.3.1", "known_error": "In our tests on six undoped semimetals at 300 K, it had the wrong sign in four, and missed the measured coefficients by 9 to 177 μV/K. In later tests with the DFT code on ScAs and WSi₂, whose bands overlap by over 1 eV, it had the right signs, and missed their small coefficients by up to 7 μV/K. In our tests on 18 doped crystals with gaps under 1 eV in r²SCAN, it missed 76 measured coefficients by 24 μV/K in the median, and nine in ten by under 100."}, "notes": ["BoltzTraP2 interpolated the bands from 30 k-points that symmetry leaves distinct, and misses further points near the edges by about 1 meV.", "The undoped values hang on the gap, and the coefficient above all on the assumption that electrons and holes have the same relaxation time.", "Each mass is that of one parabolic band with as many electrons and the same conductivity or Seebeck coefficient. Those are of the electrons alone, and count the undoped crystal's own among them.", "While one sign of carrier conducts, the coefficient depends on how the relaxation time changes with energy, and not on its length. The second set of values has scattering in proportion to the density of states, which in doped crystals missed measurements by more, nearly always falling short, and sometimes had the wrong sign.", "Doping only moves the Fermi level in the static crystal's bands, which is crude at 10²¹ per cm³. Phonon drag and polarons are left out, and whether the crystal can be so doped or so heated isn't calculated.", "The remaining notes are on the crystal's structure and ground state.", "r²SCAN binds trivalent Yb too weakly, by about 0.6 eV for each Yb atom beyond its usual error, and divalent YbCl₂ by 0.4, in our tests against measurement."], "caution": "Some of these results are doubtful; see the notes after them.", "structure": {"cell": {"a": 6.573}, "sites": [["Yb", "4e", 0.2078, 0.2078, 0.2078], ["Mg", "4e", 0.712, 0.712, 0.712], ["Fe", "3c", 0, 0.5, 0.5], ["H", "4e", 0.8745, 0.8745, 0.8745], ["H", "6g", 0.2382, 0.5, 0.5], ["H", "12h", 0.2597, 0.5, 0]], "relaxed_in": "r²SCAN", "starting_structure": "a calculated one from the Materials Project"}, "values": {"net_doping_per_cm3": [1e+18, 1e+19, 1e+20, 1e+21], "seebeck_coefficient_microvolt_per_K": {"300 K": [-102, -102, -100, -79], "600 K": [-104, -104, -104, -95], "900 K": [-104, -104, -103, -97]}, "seebeck_coefficient_with_scattering_by_density_of_states_microvolt_per_K": {"300 K": [-82, -81, -79, -57], "600 K": [-77, -77, -77, -70], "900 K": [-86, -86, -86, -81]}, "conductivity_over_relaxation_time_1e18_per_ohm_m_s": {"300 K": [16, 16, 16, 24], "600 K": [38, 38, 39, 45], "900 K": [60, 60, 60, 65]}, "undoped_seebeck_coefficient_microvolt_per_K": {"300 K": -102, "600 K": -104, "900 K": -104}, "undoped_seebeck_coefficient_with_scattering_by_density_of_states_microvolt_per_K": {"300 K": -82, "600 K": -77, "900 K": -86}, "undoped_conductivity_over_relaxation_time_1e18_per_ohm_m_s": {"300 K": 16, "600 K": 38, "900 K": 60}, "undoped_carriers_of_each_sign_per_cm3": {"300 K": 8.1e+20, "600 K": 1.9e+21, "900 K": 3.2e+21}, "fermi_level_above_the_conduction_band_bottom_eV": {"300 K": [0.09, 0.09, 0.09, 0.12], "600 K": [0.16, 0.16, 0.16, 0.18], "900 K": [0.22, 0.22, 0.22, 0.24]}, "conductivity_mass_in_electron_masses": {"300 K": [1.4, 1.4, 1.4, 1.4], "600 K": [1.4, 1.4, 1.4, 1.4], "900 K": [1.5, 1.5, 1.5, 1.5]}, "seebeck_mass_in_electron_masses": {"300 K": [3.2, 3.2, 3.2, 3.1], "600 K": [3.0, 3.0, 3.0, 2.9], "900 K": [2.7, 2.7, 2.7, 2.7]}, "highest_power_factor_over_relaxation_time_1e10_W_per_m_K2_s": {"300 K": 16, "600 K": 42, "900 K": 64}, "doping_at_that_power_factor_per_cm3": {"300 K": 1e+17, "600 K": 1e+17, "900 K": 1e+17}, "seebeck_coefficient_at_that_power_factor_microvolt_per_K": {"300 K": -102, "600 K": -104, "900 K": -104}, "gap_of_these_bands_eV": 0.0}, "ground_state": {"method": "r²SCAN", "program": "dft", "energy_above_hull_meV_per_atom": 0, "magnetic_order": "none"}, "notes_on_the_results": {"notes": ["The undoped crystal's own electrons and holes change the coefficient by 10 μV/K or more up to 10²¹ per cm³ at 300 K, up to 10²¹ at 600 K and up to 10²¹ at 900 K, and the second set's often at heavier doping and lower temperature too. Those values hang on the gap, and on giving electrons and holes the same relaxation time. r²SCAN can close a real gap. HSE06 gives these bands a gap of 1.35 eV.", "The bands have next to no gap or overlap, against a gap or overlap of under 0.05 eV without spin–orbit coupling. A narrow gap or an overlap can change much with the method, and these results with it. r²SCAN puts empty f bands too low and filled ones too high, so these results would be unreliable if the narrow f bands of Yb lay near a band edge, which this calculation doesn't tell.", "Within 0.3 eV of their bottom, the conduction bands have minima at Γ (one valley, shared by 3 bands).", "If the real crystal has a gap, even HSE06 may leave it too narrow or closed, since the structure was relaxed without one, which can move the bonds that set it.", "The highest power factor is sought among the dopings of 10¹⁷ to 10²¹ per cm³ that give the coefficient the carriers' own sign, and leave the Fermi level within 0.5 eV of the gap. At 300, 600 and 900 K it is still rising at one of those limits.", "The remaining notes are on the crystal's structure and ground state.", "r²SCAN puts ytterbium's filled 4f states too high, which often closes a gap. In that functional the crystal's electrons nearly fill whole bands, so the real one may well be a semiconductor.", "Spin–orbit coupling takes the ground state's density of states at the Fermi level from 0.16 to 2.80 per eV per atom. So large a change may come from a sharp peak, and is then unreliable."]}, "run_times": {"this_property": ["r²SCAN+SOC single point with band energies, 2 runs (33 atoms, 256 k-points): 62 s (bands at 14 k-points) and 1.9 min (bands at 40 k-points) on 16 vCPUs (Intel Xeon).", "BoltzTraP2, band interpolation and Boltzmann transport (33 atoms, 40 bands, 30 irreducible k-points): 7 s on 4 vCPUs (Intel Xeon).", "BoltzTraP2, band interpolation and search for valleys (33 atoms, 40 bands, 30 irreducible k-points): 3 s on 4 vCPUs (AMD EPYC).", "Together these used 48 vCPU-minutes."]}}